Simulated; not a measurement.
{"formula": "SrSO4", "space_group": "Pnma", "property": "a structure, formation energy and energy above competing phases from up to four learned potentials", "method": {"name": "a look by learned potentials, starting from the crystal as relaxed in r²SCAN", "program": "UPET 0.3.1; MACE 0.3.16; ASE 3.30", "run_in": "the learned potential PET-MAD", "as_run": ["Learned potentials relaxed the crystal again, with its symmetry kept, so the structure and all values here come from their relaxations and not from DFT's. They give no moments and no gap. This is PET-MAD's structure."], "in_general": "Up to four learned potentials, and not DFT, relax the crystal, its elements and its likeliest competing phases: PET-MAD 1.6 and PET-OMATPES, which learned r²SCAN, and PET-OMat and MACE-MPA-0, which learned PBE. The first that suits it gives the values. None has dispersion or tells magnetic orders apart. For nine in ten dense, nonmagnetic crystals, volume was within 1% of r²SCAN's, and energy above competing phases within 25 meV per atom. ASE relaxes each structure, and our own scripts compare their energies. A gas is taken as a solid, with a fixed correction to r²SCAN's gas in the potentials that learned that functional."}, "notes": ["potential | learned from | space group | volume (Å³ per atom) | formation energy (eV per atom) | height above the lowest mixture (meV per atom) | height above the formula's lowest other listed structure (meV per atom)", "Fixed settings of the potentials' relaxations of a crystal and its competing phases, unless a run says otherwise: BFGS moves the atoms and the cell together, in steps of up to 0.15 Å, until the forces are under 0.003 eV/Å or ten energies in a row lie within 0.04 meV per atom. It stops after 300 steps, or fewer in a cell of over 20 atoms, and has then settled only if its energy moved by under 2 meV per atom in the last fifth of those steps."], "structure": {"cell": {"a": 8.361, "b": 5.353, "c": 6.884}, "sites": [["Sr", "4c", 0.1838, 0.25, 0.1572], ["S", "4c", 0.0629, 0.25, 0.6842], ["O", "4c", 0.1952, 0.25, 0.5421], ["O", "4c", 0.4057, 0.25, 0.9095], ["O", "8d", 0.0781, 0.0249, 0.8104]], "relaxed_in": "r²SCAN", "starting_structure": "a measured one from the Crystallography Open Database"}, "values": {"volume_in_a_learned_potential_at_its_own_relaxed_structure_in_Å³_per_atom": 12.78, "formation_energy_in_a_learned_potential_at_its_own_relaxed_structures_in_eV_per_atom": -2.43, "energy_above_competing_phases_in_a_learned_potential_at_its_own_relaxed_structures_in_meV_per_atom": -325}, "notes_on_the_results": {"notes": ["Learned potentials relaxed the crystal again, with its symmetry kept, so the structure and all values here come from their relaxations and not from DFT's. They give no moments and no gap. This is PET-MAD's structure.", "Relaxed SrSO₄: space group Pnma, 24 atoms in the primitive cell, 12.78 Å³ per atom, 3.98 g/cm³", "{\"group\": \"Pnma\", \"cell\": {\"a\": 8.345, \"b\": 5.349, \"c\": 6.872}, \"sites\": [[\"Sr\", \"4c\", 0.1844, 0.25, 0.1583], [\"S\", \"4c\", 0.0619, 0.25, 0.6839], [\"O\", \"4c\", 0.1953, 0.25, 0.5423], [\"O\", \"4c\", 0.4048, 0.25, 0.9112], [\"O\", \"8d\", 0.0766, 0.0247, 0.8104]]}", "Neighbours: Sr has 10 O at 2.50 to 2.97 Å [2 more O at 3.28 Å]. S has 4 O (1 at 1.47, 1 at 1.48 and 2 at 1.49 Å). O1 has 1 S at 1.48 Å and 3 Sr (1 at 2.64 and 2 at 2.97 Å). O2 has 1 S at 1.47 Å and 1 Sr at 2.50 Å. O3 has 1 S at 1.49 Å and 3 Sr (1 at 2.64, 1 at 2.69 and 1 at 2.82 Å).", "PET-MAD | r²SCAN | Pnma | 12.78 | −2.430 | −325 | 2", "PET-OMATPES | r²SCAN | Pnma | 12.76 | −2.415 | −318 | 1", "PET-OMat | PBE | Pnma | 13.40 | −2.214 | −260 | 17", "MACE-MPA-0 | PBE | Pnma | 13.46 | −2.158 | −265 | 15", "Each potential's energies are on its own scale. It relaxed the elements too, and the listed phases that were likeliest to compete: 3 compounds of other formulas and 3 other structures of this formula. In PET-MAD the energy above these competing phases is −325 meV per atom, which is the height above the mixture. The crystal lies within 5 meV per atom of the lowest other listed structure in that potential, which counts as a tie.", "In each potential, the lowest mixture is 83% SrS₂O₇ (structure by analogy, space group P-1) and 17% SrO (from the Materials Project, space group Fm-3m), by atoms. In PET-MAD and PET-OMATPES, the formula's lowest other listed structure is SrSO₄ (structure by analogy, space group P2_1/c). In PET-OMat and MACE-MPA-0, it is SrSO₄ (structure by analogy, space group Cmcm).", "Relaxing the crystal took 13 steps in PET-MAD, 15 steps in PET-OMATPES (from PET-MAD's result), 24 steps in PET-OMat and 23 steps in MACE-MPA-0."]}, "run_times": {"this_calculation": ["The learned potentials MACE-MPA-0, PET-MAD, PET-OMat and PET-OMATPES, relaxation in each, 12 runs: from 16 s (1 atom) to 1.9 min (32 atoms) on 4 vCPUs (AMD EPYC), summing to 9.4 min."]}}